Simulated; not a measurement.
{"formula": "Ge(SO4)2", "space_group": "C2/m", "property": "band gap", "method": {"name": "HSE06, without phonons or spin–orbit coupling, but for the values that name the coupling", "program": "dft", "known_error": "In our tests on crystals other than halides to which it gave 4 to 6 eV, HSE06 missed 14 measured band gaps by 0.4 eV on average, nearly always too narrow, and 28 edges of absorption by as much, either way."}, "notes": ["HSE06's band edges were sought on its k-mesh, at points where the ground state's bands lie at or near their edges, and where its own levels pointed to a narrower gap. So a place that symmetry doesn't fix is usually taken from those bands, and is only rough.", "Coordinates of k are in the reciprocal axes of the conventional cell."], "caution": "The crystal's structure or ground state is in some doubt; see the notes after the results.", "values": {"band_gap_eV": 5.74, "gap_type": "indirect", "valence_top_at": "near k = (0, 0.25, 0.5)", "conduction_bottom_at": "Γ", "least_direct_gap_eV": 5.84, "least_direct_gap_at": "Γ", "band_gap_with_spin_orbit_eV": 5.74}, "structure": {"cell": {"a": 9.197, "b": 6.678, "c": 4.444, "beta": 97.74}, "sites": [["Ge", "2a", 0, 0, 0], ["S", "4i", 0.1951, 0, 0.6543], ["O", "4i", 0.1628, 0, 0.3153], ["O", "4i", 0.3483, 0, 0.7441], ["O", "8j", 0.1105, 0.1731, 0.7811]], "relaxed_in": "r²SCAN+rVV10", "starting_structure": "a calculated one from the Alexandria database"}, "ground_state": {"method": "r²SCAN+rVV10", "program": "dft", "energy_above_hull_meV_per_atom": 91, "band_gap_eV": 4.46, "magnetic_order": "none"}, "notes_on_the_results": {"notes": ["Spin–orbit coupling doesn't change the gap in r²SCAN on this structure, and so is taken not to change HSE06's.", "The remaining notes are on the crystal's structure and ground state.", "Started from a learned potential's guess instead, DFT relaxes the crystal into another form, with space group C2/m and 12.98 Å³ per atom, which is 3 meV per atom lower.", "The crystal lies 91 meV per atom above another structure of this formula, one from our own calculations in space group P-3, whose strongest bonds, judged by their lengths, form layers."]}, "run_times": {"this_property": ["HSE06 single point with band energies (11 atoms, 45 k-points, bands at 6 k-points): 9 s on 16 vCPUs (AMD EPYC).", "r²SCAN single point, 2 runs (11 atoms): 7 s (64 k-points) and 14 s (288 k-points) on 4 vCPUs (AMD EPYC).", "r²SCAN single point with band energies, 2 runs (11 atoms, 64 k-points): 7 s (bands at 19 k-points) and 12 s (bands at 132 k-points) on 4 vCPUs (AMD EPYC).", "r²SCAN+SOC single point with band energies (11 atoms, 64 k-points, with a search for the band edges over many further k-points): 9 s on 16 vCPUs (AMD EPYC).", "Together these used 7.5 vCPU-minutes.", "Of these, the runs added for a study of the band edges with spin–orbit coupling (methods run: r²SCAN, r²SCAN+SOC) used 5.1 vCPU-minutes.", "A calculation may also rest on runs that weren't added for it."]}}